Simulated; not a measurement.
{"formula": "TlCePdSe3", "space_group": "P2_1/m", "property": "band gap", "method": {"name": "HSE06, without phonons or spin–orbit coupling, but for the values that name the coupling", "program": "dft", "known_error": "In our tests HSE06 closed several narrow gaps, of up to 0.3 eV, and an optical one of 0.75 eV. A zero can also be false where the real crystal has a lower symmetry."}, "notes": ["The calculation keeps the crystal's symmetry, so it could miss a gap that needs orbitals or charges to order, or atoms to pair.", "The remaining notes are on the crystal's structure and ground state.", "r²SCAN leaves the 4f electron of trivalent Ce at the Fermi level, which can make an insulator a metal. A partly filled 4f shell has several states in r²SCAN, and a calculation can end in one that is up to 0.1 eV per atom above the lowest."], "structure": {"cell": {"a": 8.744, "b": 4.245, "c": 9.301, "beta": 106.25}, "sites": [["Tl", "2e", 0.1949, 0.25, 0.2307], ["Ce", "2e", 0.6863, 0.25, 0.1618], ["Pd", "2e", 0.0932, 0.25, 0.5716], ["Se", "2e", 0.1103, 0.25, 0.8671], ["Se", "2e", 0.5421, 0.25, 0.839], ["Se", "2e", 0.7876, 0.25, 0.4802]], "relaxed_in": "r²SCAN+rVV10", "starting_structure": "a calculated one from the Alexandria database"}, "values": {"band_gap_eV": 0.0, "band_gap_with_spin_orbit_eV": 0.0}, "ground_state": {"method": "r²SCAN+rVV10", "program": "dft", "energy_above_hull_meV_per_atom": 102, "band_gap_eV": 0.0, "band_gap_with_spin_orbit_eV": 0.0, "magnetic_order": "none"}, "notes_on_the_results": {"notes": ["When HSE06 is made self-consistent with spin–orbit coupling, there is still no gap."]}, "run_times": {"this_property": ["HSE06 single point with band energies (12 atoms, 48 k-points, bands at 10 k-points): 8.3 min on 16 vCPUs (Intel Xeon).", "HSE06 single point (12 atoms, 48 k-points): 5.0 min on 16 vCPUs (Intel Xeon).", "r²SCAN+SOC single point with band energies (12 atoms, 80 k-points, with a search for the band edges over many further k-points): 63 s on 16 vCPUs (Intel Xeon).", "HSE06+SOC single point with band energies (12 atoms, 48 k-points, bands at 2 k-points): 93 min on 16 vCPUs (Intel Xeon).", "r²SCAN single point (12 atoms, 32 k-points): 21 s on 4 vCPUs (Intel Xeon).", "r²SCAN single point (12 atoms, 294 k-points): 19 s on 16 vCPUs (Intel Xeon).", "r²SCAN single point with band energies (12 atoms, 144 k-points, bands at 211 k-points): 34 s on 16 vCPUs (Intel Xeon).", "Together these used 29 vCPU-hours."]}}